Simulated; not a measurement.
{"formula": "Rb3MoO4", "space_group": "Pmn2_1", "property": "effective masses", "method": {"name": "r²SCAN+U+rVV10 without spin–orbit coupling or phonons, as the bare bands' conductivity masses, averaged over each edge's carriers at 300 K", "program": "The DFT code and BoltzTraP2 26.3.1"}, "notes": ["A carrier's mass is the harmonic mean over directions.", "The distance to the next band is the least at one k-point, among the states within 0.1 eV of the edge.", "The moments are held in their order, which a real crystal may have lost at 300 K. Another order, even of nearly the same energy, can halve or double a heavy mass.", "These masses can depend strongly on the U, and with the same U two codes differed by a quarter in one of our tests. Real carriers in such a crystal may hop as small polarons, which are left out.", "The remaining notes are on the crystal's structure and ground state.", "r²SCAN+U+rVV10 can choose the wrong magnetic order, or give one to a crystal that really has none.", "A U can give moments to a compound with one d electron that really has none, as it does the metal SrVO₃, and VO₂, whose ions really pair."], "caution": "Some of these results are doubtful; see the notes after them.", "structure": {"cell": {"a": 8.891, "b": 6.043, "c": 6.264}, "sites": [["Rb", "2a", 0, 0.3119, 0], ["Rb", "4b", 0.2543, 0.2026, 0.4855], ["Mo", "2a", 0, 0.7768, 0.5021], ["O", "2a", 0, -0.0356, 0.7326], ["O", "2a", 0, 0.9157, 0.2415], ["O", "4b", 0.1871, 0.6508, 0.5232]], "relaxed_in": "r²SCAN+U+rVV10 (U = 2.7 eV on Mo)", "starting_structure": "a calculated one from the Alexandria database"}, "values": {"electron_mass_mₑ": 0.65, "electron_masses_by_direction_mₑ": {"along c": 0.56, "along b": 0.62, "along a": 0.84}, "electron_density_of_states_mass_mₑ": 0.65, "effective_density_of_conduction_states_at_300_K_per_cm3": 1.3e+19, "distance_to_the_next_conduction_band_of_its_spin_eV": 0.42, "hole_mass_mₑ": 28, "hole_masses_by_direction_mₑ": {"along a": 22, "along c": 32, "along b": 32}, "hole_density_of_states_mass_mₑ": 18, "effective_density_of_valence_states_at_300_K_per_cm3": 2e+21, "distance_to_the_next_valence_band_of_its_spin_eV": 0.0}, "ground_state": {"method": "r²SCAN+U+rVV10", "program": "dft", "energy_above_hull_meV_per_atom": 21, "magnetic_order": "antiferromagnetic", "kind_of_order_is_decided_in_this_method": false}, "notes_on_the_results": {"notes": ["Two bands of one spin meet at the valence top, to within 5 meV.", "The magnetic cell is twice as large as the crystal's primitive cell. That folds the bands, so the next band can be the same one, brought from another wavevector.", "The remaining notes are on the crystal's structure and ground state.", "The crystal's relaxation moved far from the starting structure.", "Started from a learned potential's guess instead, DFT relaxes the crystal into another form, with space group P2_1 and 21.13 Å³ per atom, which is 6 meV per atom lower, and which the energy above the hull doesn't count.", "The lowest calculated mixture of competing phases rests on the fitted energy of Mo, with which that metal's compounds are usually off by 0.1 eV for each of its atoms, and seldom by over 0.3. Alloys and other metal-rich compounds of Mo are left out in r²SCAN+U+rVV10, and one of them might lower the mixture.", "The gap in r²SCAN+U+rVV10 may be too narrow, but a U on Mo or W can also open a gap in a crystal that is really a metal."], "on_the_method": {"known_error": "We have no test on magnets or on bands as narrow as its holes', whose masses depend strongly on the functional and the U, and whose real carriers often hop as small polarons."}}, "run_times": {"this_property": ["r²SCAN+U+rVV10 single point with band energies, 6 runs (32 atoms, 54 k-points, spin-polarised): from 69 s (bands at 1 k-point) to 10 min (bands at 320 k-points) on 16 vCPUs (Intel Xeon), summing to 32 min.", "BoltzTraP2, band interpolation and Boltzmann transport (32 atoms, 6 bands, 341 irreducible k-points): 2 s on 4 vCPUs (AMD EPYC).", "Together these used 8.6 vCPU-hours."]}}